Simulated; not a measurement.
{"property": "core-level binding energies and their shifts (XPS)", "surface": "bare Si(100), with buckled dimers (p(2×2))", "species": "PCl3 (phosphorus trichloride), after a reaction on the surface. It is split into P (bonded to the surface's Si) and 3 × Cl (bonded to the surface's Si). Within the adsorbate 3 P–Cl bonds opened. Within the slab 1 Si–Si bond opened.", "structure_from": "r²SCAN+rVV10 in our DFT code relaxed it, after a search with a learned potential. That search was for the whole adsorbate and met this product on the way, so other products may lie lower, and the barrier to it wasn't calculated. In that functional it lies at -5.36 eV from the clean slab and the free adsorbate.", "series": ["Core levels of the products of the adsorption of the compounds MCl3 on bare Si(100), with buckled dimers (p(2×2)), changing the central atom M", "Core levels of the products of the adsorption of PCl3 on Si(100), changing how the surface is ended"], "slab": "The slab was cut from the bulk crystal, with 7 atomic layers and an H-capped back. The lowest 2 layers and their H are held. Here its cell has 56 Si, 16 H, P and 3 Cl in all, on 1.18 nm², which makes 0.85 of the added species per nm². The p(2×2) buckling stands in for the real face's closely related c(4×2).", "definition": "A binding energy is the energy that takes one electron out of that atom's core shell, with the other electrons relaxed and the nuclei held, as in the main line of an X-ray photoelectron spectrum (XPS). It counts from the clean face's vacuum level, with the substrate's own lines held where they are on the clean face, as spectra are aligned in practice. A measured spectrum counts from the sample's Fermi level, and so lies several eV lower, so it's the distances between the lines here, the substrate's included, that compare with one. A shift is this line less the other, so that a positive one is a higher binding energy. Its initial-state part is the change in the depth of the shell's Kohn–Sham level without a hole, and its final-state part is the rest, which is negative where the hole is better screened. Satellites, multiplets and vibrations are left out.", "method": "Plane-wave PAW DFT in VASP 6.6.1, in r²SCAN, HSE06 and PBEsol, all on that one structure, with a cutoff of 450 eV, real-space projectors, Gaussian smearing of 0.05 eV, a shifted 2×2 mesh, and the Coulomb kernel cut off across the vacuum. The PAW files are Si_GW, H, P_GW and Cl_GW. Each energy is the difference of two self-consistent total energies, with and without the hole (ΔSCF). The hole is spherical and has no spin, and the rest of the core is frozen. The runs have no spin. The electron leaves the slab. Our own classical correction turns the thin slab, with a hole in every cell, into a thick solid with one hole. It treats the hole as a charge in a layered dielectric (after Komsa and Pasquarello, Phys. Rev. Lett. 110, 095505, 2013), whose permittivity is the slab's own answer to a field in r²SCAN. With a hole the bands' fillings are held, with few or no empty bands, so VASP's warnings of too few bands and of their order are expected. The energy is minimised until a step gains under 3 meV, or for at most 16 steps (twice, if those still gain over 30), in PBEsol from the ground state's orbitals, and then in each other functional from the last one's. That aims at the state which grows out of the ground state, though where the hole pulls an empty level down, electrons can drift into it. HSE06 took one point of that mesh, plus r²SCAN's change from there to the whole mesh. Charges are Bader's, from critic2, and count the hole's own. They're only a rough guide to a shift, since a hole makes its atom's basin swell, and the border between two atoms of one element moves easily. So a species' gain of Bader electrons overstates what the hole draws from the slab, most of all where its atom is bonded to the surface. A bond here is a distance within about 0.4 Å of the sum of two covalent radii.", "scale": "The calculation gives only differences, so each functional is made to match one measured line of each element, which no shift depends on: P 2p3/2 at 137.04 eV in PH3 gas (our estimate from the 136.87 eV of Perry et al., 1974, on a later calibration); Cl 2p3/2 at 207.39 eV in HCl gas (as given by Beach, 1985); Si 2p3/2 at 107.1 eV in SiH4 gas (our estimate from the 107.3 eV that Ozaki et al., 2016 give for Si 2p, which we take for the doublet's centre).", "known_errors": "Our lab check was on bare and ended faces of Si, Ge, diamond and SiC, small organic molecules on Si and Ge, and bare III–V faces. r²SCAN missed 31 measured shifts between two lines of one element in one sample by 0.12 eV on average, or 25% of their mean size (HSE06 by 0.12 eV and PBEsol by 0.14 eV), and by 0.6 at most, and had the right sign in 24 of the 25 of 0.2 eV or more. It missed 6 distances between lines of unlike elements by 0.17 eV on average, or 0.06% (HSE06 by 0.16 eV and PBEsol by 0.24 eV), and by 0.3 at most. In a change of those from one species or surface to another it missed by 0.23 eV, or 25% of the changes' mean size. That met our own marks. It had no case like this one, with such a species on this sort of substrate, so these values' errors may be larger. On the molecules by which we chose the PAW files, r²SCAN's shifts differed on average from those of all-electron PySCF, whose whole core relaxes, by 0.25 eV for P (7%; 6 molecules; 0.10 eV in the final-state part alone), 0.09 eV for Cl (3%; 7 molecules; 0.03 eV in the final-state part alone) and 0.18 eV for Si (7%; 6 molecules; 0.11 eV in the final-state part alone). In tests on a few insulators and semiconductors, a line moved by 0.03 eV on average and 0.16 at most with the holes twice as far apart, at the same coverage (21 holes, in PBEsol); by 0.03 eV on average and 0.10 at most with a thicker slab (9 holes, in PBEsol); by 0.01 eV on average and 0.08 at most with a finer k-mesh (15 holes, in PBEsol); by 0.03 eV on average and 0.13 at most with a cutoff of 600 eV and exact projectors (9 holes, in r²SCAN). No shift of a surface species from a free molecule was checked against measurements, and such a one also has the error of the face's vacuum level. The lines are for this coverage, and include the field of the species in the other cells. In three PBEsol tests outside metals, a quarter of the coverage moved a line by 0.14 to 0.37 eV, or 14 to 27% of the species' change to the vacuum level. A line also depends on its structure: bonds 0.02 Å shorter moved one molecule's Hf 4f by 0.22 eV.", "substrate": {"about": "Its own lines are of a hole on one atom near the clean slab's middle, which is only 4 Å under its outermost atoms, moved by their initial-state shifts to the mean of that element's atoms there.", "binding_energy_eV": {"Si 2p3/2": {"r²SCAN": 104.24, "HSE06": 104.29, "PBEsol": 104.34}}, "standard_deviation_of_those_atoms'_levels_in_r²SCAN_eV": {"Si": 0.17}, "electronic_permittivity_in_the_slab's_middle_in_r²SCAN": 12.6, "change_of_the_vacuum_level_from_the_clean_face's_in_r²SCAN_eV": 0.4}, "lines": [{"line": "P 2p3/2", "atom": "P1", "which_is": "P, bonded to 2 Si of the surface", "atoms_like_it_with_itself": 1, "bond_lengths_ang": {"surface Si": [2.13, 2.21]}, "height_over_the_clean_face's_outermost_heavy_atom_ang": 1.1, "binding_energy_eV": {"r²SCAN": 133.04, "HSE06": 133.05, "PBEsol": 133.19}, "shifts": [{"from": "free PCl3's P bonded to 3 Cl", "eV": {"r²SCAN": -6.82, "HSE06": -6.94, "PBEsol": -6.54}, "initial-state_part_in_r²SCAN_eV": -3.51, "final-state_part_in_r²SCAN_eV": -3.31}], "in_r²SCAN": {"bader_charge_without_and_with_the_hole_e": [-1.25, -1.18], "species'_gain_of_bader_electrons_with_the_hole": 0.82, "correction_for_the_hole's_images_already_included_eV": 2.34}}, {"line": "Cl 2p3/2", "atom": "Cl2", "which_is": "Cl, bonded to Si of the surface", "atoms_like_it_with_itself": 3, "bond_lengths_ang": {"surface Si": [2.07]}, "height_over_the_clean_face's_outermost_heavy_atom_ang": 1.7, "binding_energy_eV": {"r²SCAN": 204.03, "HSE06": 203.97, "PBEsol": 203.96}, "shifts": [{"from": "free PCl3's Cl bonded to P", "eV": {"r²SCAN": -2.36, "HSE06": -2.43, "PBEsol": -2.42}, "initial-state_part_in_r²SCAN_eV": -0.59, "final-state_part_in_r²SCAN_eV": -1.77}], "in_r²SCAN": {"bader_charge_without_and_with_the_hole_e": [-0.75, -0.02], "species'_gain_of_bader_electrons_with_the_hole": 0.25, "range_of_the_like_atoms'_initial-state_shifts_from_this_one_eV": [-0.1, 0.02], "correction_for_the_hole's_images_already_included_eV": 2.59}}, {"line": "Si 2p3/2", "atom": "Si3", "which_is": "surface Si bonded to 2 Si, and to Cl and P of the species", "atoms_like_it_with_itself": 1, "bond_lengths_ang": {"Si": [2.36, 2.36], "species Cl": [2.1], "species P": [2.21]}, "height_over_the_clean_face's_outermost_heavy_atom_ang": -0.1, "binding_energy_eV": {"r²SCAN": 105.34, "HSE06": 105.4, "PBEsol": 105.32}, "shifts": [{"from": "the substrate's own line", "eV": {"r²SCAN": 1.09, "HSE06": 1.1, "PBEsol": 0.98}, "initial-state_part_in_r²SCAN_eV": 0.87, "final-state_part_in_r²SCAN_eV": 0.22}], "in_r²SCAN": {"bader_charge_without_and_with_the_hole_e": [1.17, -0.24], "correction_for_the_hole's_images_already_included_eV": 2.35}}, {"line": "Si 2p3/2", "atom": "Si4", "which_is": "surface Si bonded to 2 Si, and to P of the species", "atoms_like_it_with_itself": 1, "bond_lengths_ang": {"Si": [2.3, 2.35], "species P": [2.13]}, "height_over_the_clean_face's_outermost_heavy_atom_ang": -0.4, "binding_energy_eV": {"r²SCAN": 104.45, "HSE06": 104.61, "PBEsol": 104.52}, "shifts": [{"from": "the substrate's own line", "eV": {"r²SCAN": 0.21, "HSE06": 0.31, "PBEsol": 0.18}, "initial-state_part_in_r²SCAN_eV": 0.43, "final-state_part_in_r²SCAN_eV": -0.22}], "in_r²SCAN": {"bader_charge_without_and_with_the_hole_e": [0.57, -0.83], "correction_for_the_hole's_images_already_included_eV": 2.32}}, {"line": "Si 2p3/2", "atom": "Si5", "which_is": "surface Si bonded to 3 Si, and to Cl of the species", "atoms_like_it_with_itself": 2, "bond_lengths_ang": {"Si": [2.36, 2.36, 2.42], "species Cl": [2.07]}, "height_over_the_clean_face's_outermost_heavy_atom_ang": -0.3, "binding_energy_eV": {"r²SCAN": 105.09, "HSE06": 105.15, "PBEsol": 105.11}, "shifts": [{"from": "the substrate's own line", "eV": {"r²SCAN": 0.84, "HSE06": 0.86, "PBEsol": 0.77}, "initial-state_part_in_r²SCAN_eV": 0.61, "final-state_part_in_r²SCAN_eV": 0.23}], "in_r²SCAN": {"bader_charge_without_and_with_the_hole_e": [0.73, -0.48], "range_of_the_like_atoms'_initial-state_shifts_from_this_one_eV": [0.0, 0.18], "correction_for_the_hole's_images_already_included_eV": 2.37}}], "agreement_of_the_functionals": {"shifts_whose_sign_they_agree_on": 5, "shifts_whose_sign_they_disagree_on": 0, "their_mean_span": "0.17 eV, or 7% of the shifts' mean size"}, "clean_face's_top_atoms'_binding_energies_in_r²SCAN_eV": ["Si bonded to 3 Si, 0.0 Å deep: 103.74", "Si bonded to 4 Si, 1.5 Å deep: 104.27", "Si bonded to 3 Si, 0.7 Å deep: 104.46"], "structure": {"about": "In Å, with z along the outward normal. The atoms with lines are numbered, and the rest of the species and the slab's nearest atoms follow.", "cell_ang": [[10.872, 0.0, 0.0], [0.0, 10.872, 0.0], [0.0, 0.0, 21.0]], "atoms": ["P1 0.00 0.00 0.00", "Cl2 -3.69 -0.94 0.60", "Si3 1.72 -0.75 -1.17", "Si4 -0.56 1.46 -1.45", "Si5 -1.36 -3.12 -1.34", "Cl 3.05 -1.87 0.00", "Cl -0.88 -3.69 0.58", "Si -3.07 -1.41 -1.32", "Si -2.32 0.46 -2.55", "Si 0.61 3.19 -2.52", "Si 0.46 -2.20 -2.53", "Si 3.12 0.54 -2.57", "Si -2.36 -4.91 -2.52", "Si -0.86 -0.84 -3.95", "Si 1.78 1.83 -4.04", "Si -3.57 -3.60 -4.05"]}, "run_times": ["the ground state of a slab in VASP, in PBEsol and then r²SCAN, with its answer to a field (76 atoms): 572 s on 16 vCPUs (AMD EPYC).", "the ground state of a slab in VASP, in PBEsol and then r²SCAN and then HSE06 (76 atoms): 400 s on 16 vCPUs (AMD EPYC).", "a core hole of a slab in VASP, in PBEsol and then r²SCAN, 5 runs (76 atoms): 206 to 329 s each on 16 vCPUs (AMD EPYC).", "a core hole of a slab in VASP, in PBEsol and then r²SCAN and then HSE06, 5 runs (76 atoms): 267 to 550 s each on 16 vCPUs (AMD EPYC, Intel Xeon)."]}